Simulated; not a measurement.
{"formula": "Sc3Ir2In", "space_group": "P4/mmm", "property": "optical response and colour of a metal", "method": {"name": "r²SCAN", "program": "dft", "known_error": "In our tests on 21 metals, its reflectance near 633 nm missed the measured one by 4 percentage points in the median, but by 19 to 28 in copper, TiN and AuAl₂, and in an earlier test by 38 in VN."}, "notes": ["The spectrum is that of independent particles, without local fields or spin–orbit coupling. The free electrons' damping isn't calculated, but taken as 0.1 eV. The transitions between bands are smeared by 0.1 eV, and their lifetimes, which would smooth peaks and dips, are left out.", "A reflectance is a flat surface's at normal incidence, and the colour is that of its mirror reflection in daylight. They and ε are means over polarisations. The film is free-standing and has that mean ε, and the sunlight is AM1.5G. The sphere is far smaller than the wavelength, and a value for a range is a mean over photon energy.", "The lowest plasmon is taken as the first energy at which ε₁ rises through zero with an ε₂ under 2, or under 5 if that zero is sharp. The strongest peak of energy loss can lie far higher. Over 8 eV ε₁ often grazes zero, so the plasmon can be many eV wide, and another zero could have counted. Its energy hasn't been tested against measurement."], "structure": {"cell": {"a": 3.135, "c": 11.409}, "sites": [["Sc", "1a", 0, 0, 0], ["Sc", "2g", 0, 0, 0.2932], ["Ir", "2h", 0.5, 0.5, 0.1497], ["In", "1d", 0.5, 0.5, 0.5]], "relaxed_in": "r²SCAN", "starting_structure": "a calculated one from the Alexandria database"}, "values": {"unscreened_plasma_energy_of_free_electrons_eV": 3.78, "least_unscreened_plasma_energy_over_polarisations_eV": 3.48, "polarisation_of_plasmon_and_onset": "along c", "lowest_plasmon_eV": 12.31, "interband_onset_eV": null, "reflectance_percent": {"450 nm": 41, "550 nm": 47, "633 nm": 55, "650 nm": 56}, "permittivity_at_633_nm": {"ε1": -3.3, "ε2": 17}, "interband_ε2": {"0.5 eV": 30, "0.75 eV": 26, "1 eV": 34, "1.25 eV": 48, "1.5 eV": 28, "2 eV": 16, "3 eV": 14, "5 eV": 14}, "plasmonic_quality_−ε1/ε2_at_633_nm": 0.19, "colour_CIELAB": {"L*": 75, "a*": 4, "b*": 7, "C*": 9}, "sunlight_absorbed_by_an_opaque_piece_percent": 44, "daylight_through_a_10_nm_film_percent": 31, "width_of_hyperbolic_range_eV": 0.0, "absorption_of_a_small_sphere_in_water_um2_per_um3": {"400 to 700 nm": 16, "700 to 1350 nm": 4.4}, "mean_interband_ε2_from_800_to_2500_nm": 34}, "ground_state": {"method": "r²SCAN", "program": "dft", "energy_above_hull_meV_per_atom": 0, "magnetic_order": "none"}, "notes_on_the_results": {"notes": ["The free electrons' plasma energy is 3.78 eV (3.5 across c and 4.3 along c). The plasmon is given for light polarised along c, where the crystal conducts best. That polarisation's ε₁ first rises through zero at 0.91 eV, but with an ε₂ of 32 that is too damped to count as a plasmon. The lowest zero that is sharp, or has little loss, is the plasmon at 12.31 eV.", "Up to 8 eV, the mean ε₂ of the transitions between bands has local peaks of 49 at 1.2 eV and 18 at 4.6 eV. For light polarised along c, the ε₂ of the transitions between bands is already over 1 at 0.3 eV, the lowest energy that is looked at, so no onset is given. A clear window, in which it stays under 1 just above the plasmon, is looked for only where the plasmon lies under 5 eV.", "At 633 nm, depending on the polarisation, it reflects 54% across c and 58% along c, a contrast of 4 points.", "The absorption of a small sphere of it in water has no strong, clear peak between 0.5 and 5 eV, but rises to 39 μm² per μm³ by 5 eV. The sphere's plasmon needs ε₁ near −3.5 and a small ε₂.", "From 4.25 eV to 4.70 eV, ε₁ is negative for one polarisation and positive for another, and that is the widest of several such stretches. But to count as hyperbolic it has to be larger in size than ε₂ in both, and no such range is 0.05 eV wide. Within that stretch it comes nearest at 4.48 eV, where ε is −2.2 + 15i across c and 7.9 + 21i along c."]}, "run_times": {"this_property": ["r²SCAN single point with independent-particle optics (6 atoms, 512 k-points, 59 empty bands, k·p interpolation between the k-points): 16 min on 4 vCPUs (AMD EPYC)."]}}